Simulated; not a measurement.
{"formula": "Ca2Cu[B(OH)4]2(OH)4", "space_group": "P-1", "property": "magnetic ground state among collinear orders", "method": {"name": "r²SCAN", "program": "dft", "known_error": "On insulators without a U in our tests, it told rightly whether a magnet has a net moment or is an antiferromagnet in 124 of 135, missed measured ordered moments by 0.4 μB on average, and gave an order to 9 of 22 that really have none. Its competing phases and elements may have used one too. Put on one zero, their energies agreed within 0.13 meV per atom in nine of ten, but about one magnetic run in fifty ended in another state."}, "notes": ["The moments are spins alone, and a site's is that within a sphere whose radius is about 0.4 of its atom's shortest bond.", "A label such as O3 counts that element's sites, in the structure's order.", "A real form can lie above another if it is made at high pressure or temperature. DFT can also misrank two forms, as r²SCAN puts rutile above anatase, and hcp Co above bcc."], "caution": "Some of these results are doubtful; see the notes after them.", "values": {"magnetic_order": "antiferromagnetic", "kind_of_order_is_decided_in_this_method": true, "net_moment_μB_per_formula_unit": 0.0, "site_moments_μB": {"Cu": [0.66, -0.66], "O3": [0.03, -0.03], "O4": [0.04, -0.04]}, "list_of_orders": [{"order": "the ground state's order (spins opposed in all of the Cu–Cu pairs at 5.67 Å, all at 5.69 Å and all at 8.03 Å)", "energy_meV_per_magnetic_atom": -1.6}, {"order": "spins opposed in all of the Cu–Cu pairs at 5.67 Å, all at 5.69 Å and none at 8.03 Å", "energy_meV_per_magnetic_atom": -1.6}, {"order": "spins opposed in none of the Cu–Cu pairs at 5.67 Å, all at 5.69 Å and all at 8.03 Å", "energy_meV_per_magnetic_atom": -0.8}, {"order": "spins opposed in none of the Cu–Cu pairs at 5.67 Å, all at 5.69 Å and none at 8.03 Å", "energy_meV_per_magnetic_atom": -0.8}, {"order": "parallel spins", "energy_meV_per_magnetic_atom": 0}]}, "structure": {"cell": {"a": 5.666, "b": 5.692, "c": 8.032, "alpha": 83.28, "beta": 70.84, "gamma": 89.14}, "sites": [["Ca", "2i", 0.2235, 0.4957, 0.7619], ["Cu", "1a", 0, 0, 0], ["H", "2i", 0.0489, 0.0452, 0.6285], ["H", "2i", 0.2029, 0.2277, 0.1759], ["H", "2i", 0.1928, 0.636, 0.3794], ["H", "2i", 0.3021, 0.7091, 0.0417], ["H", "2i", 0.4391, 0.06, 0.8983], ["H", "2i", 0.4819, -0.0044, 0.3835], ["B", "2i", 0.2499, 0.2824, 0.4095], ["O", "2i", 0.1038, 0.2119, 0.5969], ["O", "2i", 0.0948, 0.2432, 0.2981], ["O", "2i", 0.1453, 0.6932, 0.0205], ["O", "2i", 0.3153, 0.1735, 0.9475], ["O", "2i", 0.3246, 0.5328, 0.3954], ["O", "2i", 0.4896, 0.1638, 0.3494]], "relaxed_in": "r²SCAN", "starting_structure": "a measured one from the Crystallography Open Database"}, "ground_state": {"method": "r²SCAN", "program": "dft", "energy_above_hull_meV_per_atom": 7}, "notes_on_the_results": {"notes": ["By their coarse meshes of k-points, the list's energies can be several meV off.", "The crystal lies 7 meV per atom above another structure of this formula, a measured one (COD 1565024) in space group P-1 too but with its atoms arranged differently.", "Spins are opposed in all of the Cu–Cu pairs at 5.67 Å and in all at 5.69 Å. The spins form alternating (111) layers, 4.0 Å apart.", "This is the lowest state found from nine collinear starts. The list's distances and energies, per Cu, are from rougher runs with fewer k-points, on the structure relaxed from parallel spins. With the full k-points, and relaxed only where that promised a gain, this state lies 1.6 meV per Cu below parallel spins. Relaxing this order promised next to no gain, so its structure is the one to which the parallel start relaxed. The list leaves out further states, from −0.8 up.", "Without a U, the gap in r²SCAN of a compound with moments on an open d shell can be several times too narrow."]}}